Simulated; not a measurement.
{"formula": "Cs6Cl5", "space_group": "C2/m", "property": "band gap", "method": {"name": "HSE06, without phonons or spin–orbit coupling", "program": "dft", "known_error": "We have no test on such magnets, and in our tests on 44 magnetic insulators of 3d metals HSE06 missed the measured gap by 0.7 eV on average."}, "notes": ["Whether the gap is direct is judged in the zone of the magnetic cell, which is twice as large as the crystal's primitive cell and folds its bands.", "The remaining notes are on the crystal's structure and ground state.", "r²SCAN+rVV10 can choose the wrong magnetic order, or give one to a crystal that really has none."], "values": {"band_gap_eV": 0.7, "gap_type": "indirect", "least_direct_gap_eV": 0.9}, "structure": {"cell": {"a": 8.523, "b": 14.768, "c": 8.525, "beta": 109.48}, "sites": [["Cs", "4i", 0.2471, 0, 0.752], ["Cs", "8j", 0.2476, 0.1684, 0.2483], ["Cl", "2a", 0, 0, 0], ["Cl", "4g", 0, 0.3339, 0], ["Cl", "4h", 0, 0.1668, 0.5]], "relaxed_in": "r²SCAN+rVV10", "starting_structure": "a calculated one from the Alexandria database"}, "ground_state": {"method": "r²SCAN+rVV10", "program": "dft", "energy_above_hull_meV_per_atom": 53, "band_gap_eV": 0.7, "magnetic_order": "antiferromagnetic"}, "notes_on_the_results": {"notes": ["The remaining notes are on the crystal's structure and ground state.", "Each spin is spread over several atoms or lies between them. The spin density's absolute value adds up to 0.95 μB per formula unit, and the moments within atomic spheres, without their signs, to 0.11. The state that counts as parallel spins has a net moment of 1.00 μB per formula unit."]}, "run_times": {"this_property": ["HSE06 single point with band energies (22 atoms, 9 k-points, bands at 5 k-points, spin-polarised): 1.8 min on 32 vCPUs (Intel Xeon)."]}}